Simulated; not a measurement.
{"formula": "YBiNi2O6", "space_group": "R3", "property": "band gap and magnetic moments under pressure", "method": {"name": "r²SCAN+U (U = 2.4 eV on Ni), from cells of slightly less and more volume with the shape and atoms relaxed, at 0 K", "program": "dft", "known_error": "In our tests of r²SCAN on nine mostly stiff crystals without moments, the gap's dE/d ln V was on average 1.0 eV from the measured one and its dE/dP 7 meV per GPa, though a soft crystal's error per GPa can be many times that, and those tests say nothing of a magnet's slopes."}, "notes": ["The slopes leave out spin–orbit coupling, which can change them.", "The remaining notes are on the crystal's structure and ground state.", "In our tests on oxides of divalent Mn or Ni, the gap in r²SCAN with a U was mostly too narrow, by up to 1.8 eV.", "r²SCAN+U can choose the wrong magnetic order, or give one to a crystal that really has none."], "caution": "Some of these results are doubtful; see the notes after them.", "structure": {"cell": {"a": 5.374, "c": 14.348}, "sites": [["Y", "3a", 0, 0, 0], ["Bi", "3a", 0, 0, 0.4895], ["Ni", "3a", 0, 0, 0.2853], ["Ni", "3a", 0, 0, 0.7881], ["O", "9b", 0.0151, 0.3148, 0.8824], ["O", "9b", 0.0247, 0.6285, 0.0532]], "relaxed_in": "r²SCAN+U (U = 2.4 eV on Ni)", "starting_structure": "a calculated one from the Alexandria database"}, "values": {"gap_slope_with_pressure_meV_per_GPa": null, "gap_slope_with_log_volume_eV": null, "least_direct_gap_slope_with_log_volume_eV": null, "log_moment_slope_with_log_volume": 0.11, "hydrostatic_bulk_modulus_GPa": 146}, "ground_state": {"method": "r²SCAN+U", "program": "dft", "energy_above_hull_meV_per_atom": 28, "band_gap_eV": 1.34, "band_gap_with_spin_orbit_eV": 1.36, "magnetic_order": "ferrimagnetic"}, "notes_on_the_results": {"notes": ["With 2% less and more volume (steps of 0.02 in ln V), and the shape and atoms relaxed, in the same magnetic order, the pressure changes by +3.01 and −2.82 GPa, which is a bulk modulus of 146 GPa. Each 1% of volume changes a by 0.24% and c by 0.51%.", "The r²SCAN+U gap changes by −54 meV when squeezed and by +40 meV when stretched. Those make no single slope. The squeezed side alone gives a dE/d ln V of 2.71 eV and the stretched side 1.98, and neither counts as a result.", "The least direct gap changes by −40 meV when squeezed and by +27 meV when stretched. Those make no single slope. The squeezed side alone gives a dE/d ln V of 2.02 eV and the stretched side 1.33, and neither counts as a result.", "The integral of the spin density's size, which is 0.38 μB per atom, changes by −0.23% when squeezed and by +0.22% when stretched, so d ln m/d ln V is 0.11.", "The remaining notes are on the crystal's structure and ground state.", "Its opposed Ni moments are equal, as in an antiferromagnet, and it counts as ferrimagnetic only because no symmetry relates their sites."]}, "run_times": {"this_property": ["r²SCAN+U relaxation in a fixed cell, 5 runs (10 atoms, 7×7×7 k-mesh, spin-polarised): from 18 s (2 steps) to 37 s (5 steps) on 16 vCPUs (AMD EPYC), summing to 2.3 min.", "r²SCAN+U single point with band energies, 3 runs (10 atoms, 7×7×7 k-mesh, spin-polarised): from 13 s (bands at 51 k-points) to 14 s (bands at 54 k-points) on 16 vCPUs (AMD EPYC), summing to 41 s.", "Together these used 47 vCPU-minutes."]}}